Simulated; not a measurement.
{"formula": "ScGeSbO6", "space_group": "P4_2nm", "property": "band gap", "method": {"name": "HSE06, without phonons or spin–orbit coupling, but for the values that name the coupling", "program": "dft", "known_error": "In our tests on 31 oxides and halides of Zn, Cd, Ga, In, Ge, Sn or Sb, HSE06's gap was nearly always narrower than the measured one, by 0.55 eV on average."}, "notes": ["The change that spin–orbit coupling makes to the gap is from HSE06 made self-consistent with it."], "structure": {"cell": {"a": 4.631, "c": 9.16}, "sites": [["Sc", "2a", 0, 0, 0], ["Ge", "2a", 0, 0, 0.332], ["Sb", "2a", 0, 0, 0.6668], ["O", "4c", 0.184, 0.184, 0.4934], ["O", "4c", 0.1955, 0.1955, 0.1784], ["O", "4c", 0.2069, 0.2069, 0.8257]], "relaxed_in": "r²SCAN", "starting_structure": "a calculated one from the Alexandria database"}, "values": {"band_gap_eV": 3.79, "gap_type": "direct", "valence_top_at": "Γ", "conduction_bottom_at": "Γ", "least_direct_gap_eV": 3.79, "band_gap_with_spin_orbit_eV": 3.8, "least_direct_gap_with_spin_orbit_eV": 3.8}, "ground_state": {"method": "r²SCAN", "program": "dft", "energy_above_hull_meV_per_atom": 48, "band_gap_eV": 2.68, "band_gap_with_spin_orbit_eV": 2.69, "magnetic_order": "none"}, "notes_on_the_results": {"notes": ["The remaining notes are on the crystal's structure and ground state.", "The crystal lies 48 meV per atom above another structure of this formula, one from our own calculations in space group P321."]}, "run_times": {"this_property": ["HSE06 single point with band energies (18 atoms, 75 k-points, bands at 1 k-point): 42 s on 16 vCPUs (AMD EPYC).", "HSE06 single point (18 atoms, 18 k-points): 9 s on 16 vCPUs (AMD EPYC).", "HSE06+SOC single point (18 atoms, 18 k-points): 58 s on 16 vCPUs (AMD EPYC).", "Together these used 29 vCPU-minutes."]}}